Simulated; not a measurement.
{"material": "P6₃/mmc Hf(0001) on Pa-3 CuS₂(100)", "family": "joints between two conductors", "design": {"substrate": "CuS2", "film": "Hf", "fit": 1}, "method": "One abrupt interface between two stoichiometric slabs in vacuum, at 0 K, with the film strained to the substrate. Indices are on the axes of each space group's standard setting. Each crystal was relaxed beforehand in r²SCAN+rVV10 in VASP. The learned potential PET-MAD ranked its faces and endings, and with D3 chose the arrangement, and but for magnetic metals and some other magnets set the film's thinning and inner displacements and each slab's far face, which DFT holds as they are. r²SCAN+rVV10 in our DFT code (PAW, 480 eV, dipole correction) relaxed up to 6 Å on each side of the interface, and the same atoms of each slab alone, for up to three pairs of endings. The values are those of the pair with the highest work of separation less the cost of its two cuts, which is the potential's less what the bare slabs gain in DFT.", "check_against_measurements": {"summary": "The works were compared with published values for 30 pairs. The 6 pairs of solid elements, whose values rest on estimated surface energies, were 0.27 J/m² off (root mean square), but the 24 of a metal on a carbide, nitride or boride, mostly measured as liquid drops and then raised by 28% (the median by which the solid metals' calculated surface energies exceed their liquids' measured surface tensions), were 1.3 J/m² too high on average, and their differences hardly beat predicting none (1.15 against 1.26 J/m²). The work functions of 41 faces, nearly all of elements, were 0.31 eV off, and 0.11 eV too low on average. Works between other compounds, and the distance, are unchecked. About a fifth of the library was added after this comparison: most of its magnets, ordered alloys and semimetals, every crystal of over 24 atoms, and those with Pr, Nd or a noble gas.", "properties": {"work of separation": {"bar": "missed, with an error in a change of 1.18 J/m², against a bar of 0.45 and 1.44 for predicting no change", "least_change_taken_as_resolved": "1.45 J/m²"}, "contact potential": {"bar": "missed, with an error in a change of 0.41 eV, against a bar of 0.30 and 0.82 for predicting no change", "least_change_taken_as_resolved": "0.45 eV"}}}, "warnings": ["Nothing tests how far the two crystals would react in time, or whether this interface could be grown. Other faces, endings or oxygen contents can give very different values."], "caution": "Some of these results are doubtful; see the notes after them.", "substrate": {"formula": "CuS2", "space_group": "Pa-3", "lattice_lengths_A": [5.761, 5.761, 5.761], "face": "(100)", "cells_in_the_ending": 1, "outer_planes_before_relaxing": "S₂, Cu₂ at 0.6 Å, S₂ at 1.2 Å, S₂ at 2.9 Å", "on_the_relaxed_bare_face": "each element's outermost atom lies at a depth of 0.0 Å for S and 0.7 Å for Cu", "bare_work_function_eV": 5.33}, "film": {"formula": "Hf", "space_group": "P6_3/mmc", "lattice_lengths_A": [3.183, 3.183, 5.022], "face": "(0001)", "cells_in_the_ending": 1, "outer_planes_before_relaxing": "Hf, Hf at 2.5 Å", "note": "The lattice lengths are the unstrained crystal's, and the bare levels the strained film's.", "bare_work_function_eV": 4.6}, "fit": "15 cells of Hf(0001) on 4 of CuS₂(100), with [25-70] along [010], in 132.7 Å² and 171 atoms; the film is strained by +2.4% and −1.5% in the plane and −0.3% along its normal", "values": {"work_of_separation_J_per_m2": 5.3, "shortest_distance_across_A": 2.41, "contact_potential_eV": -0.72}, "standard_errors": {}, "definitions": {"work_of_separation_J_per_m2": "The energy to part the interface into two relaxed slabs, with the film still strained.", "shortest_distance_across_A": "The shortest distance between an atom of the substrate and one of the film.", "contact_potential_eV": "The film's work function less the substrate's, on the bare faces that join."}, "search": ["the learned potential PET-MAD, with D3's dispersion, relaxed 32 placings, and has a work of separation of 5.55 J/m² for this one", "CuS₂ ends, before relaxing and in one cell of its face, in S₂, Cu₂ at 0.6 Å, S₂ at 1.2 Å, S₂ at 2.9 Å", "Hf ends, before relaxing and in one cell of its face, in Hf, Hf at 2.5 Å"], "other_endings": [], "bonding": "shortest distance across 2.41 Å (Hf–S, the film's atom first); contacts within 1.17 times their covalent radii and 0.7 Å of both atoms' shortest: Hf–S 33.9 per nm² at 2.41–2.57 Å, Hf–Cu 3.8 per nm² at 2.96–3.06 Å", "structure": {"cell_A": [[11.521, 0.0, 0.0], [0.0, 11.521, 0.0], [0.0, 0.0, 35.84]], "symbols": "S S Cu Cu S S S S Cu Cu S S S S Cu Cu S S S S Cu Cu S S S S Cu Cu S S S S Cu Cu S S S S Cu Cu S S S S Cu Cu S S S S Cu Cu S S S S Cu Cu S S S S Cu Cu S S S S Cu Cu S S S S Cu Cu S S S S Cu Cu S S S S Cu Cu S S S S Cu Cu S S Hf Hf Hf Hf Hf Hf Hf Hf Hf Hf Hf Hf Hf Hf Hf Hf Hf Hf Hf Hf Hf Hf Hf Hf Hf Hf Hf Hf Hf Hf Hf Hf Hf Hf Hf Hf Hf Hf Hf Hf Hf Hf Hf Hf Hf Hf Hf Hf Hf Hf Hf Hf Hf Hf Hf Hf Hf Hf Hf Hf Hf Hf Hf Hf Hf Hf Hf Hf Hf Hf Hf Hf Hf Hf Hf", "substrate_atoms": 96, "positions_from_the_learned_potential_A": [[3.49, 3.61, 6.82], [5.15, 0.73, 6.82], [11.41, 2.95, 7.61], [2.98, 0.07, 7.61], [2.28, 2.37, 7.88], [0.6, 5.25, 7.89], [3.48, 5.16, 9.79], [5.16, 2.27, 9.79], [0.02, 11.52, 10.29], [2.85, 2.88, 10.29], [2.29, 0.59, 10.92], [0.59, 3.47, 10.92], [3.34, 3.57, 12.67], [5.21, 0.58, 12.67], [11.52, 2.9, 13.12], [2.87, 11.52, 13.1], [2.16, 2.22, 13.73], [0.31, 5.05, 14.15], [3.65, 4.95, 17.36], [5.5, 2.47, 15.29], [0.3, 10.9, 16.01], [3.36, 2.1, 15.48], [2.83, 1.92, 17.53], [0.62, 4.19, 17.43], [3.49, 9.37, 6.82], [5.15, 6.49, 6.82], [11.41, 8.71, 7.61], [2.98, 5.83, 7.61], [2.28, 8.13, 7.88], [0.6, 11.01, 7.89], [3.48, 10.92, 9.79], [5.16, 8.03, 9.79], [0.02, 5.76, 10.29], [2.85, 8.64, 10.29], [2.29, 6.35, 10.92], [0.59, 9.23, 10.92], [3.55, 9.24, 12.9], [5.21, 6.4, 12.68], [0.09, 8.55, 13.12], [3.0, 5.86, 13.04], [2.3, 7.94, 13.96], [0.68, 10.81, 13.86], [5.11, 11.12, 17.47], [4.44, 8.05, 17.36], [10.59, 4.88, 15.99], [2.62, 8.47, 16.07], [1.27, 7.25, 17.37], [2.14, 10.4, 17.3], [9.25, 3.61, 6.82], [10.91, 0.73, 6.82], [5.65, 2.95, 7.61], [8.74, 0.07, 7.61], [8.04, 2.37, 7.88], [6.36, 5.25, 7.89], [9.24, 5.16, 9.79], [10.92, 2.27, 9.79], [5.79, 11.52, 10.29], [8.61, 2.88, 10.29], [8.05, 0.59, 10.92], [6.35, 3.47, 10.92], [9.29, 3.42, 12.76], [10.96, 0.54, 12.78], [5.63, 2.88, 13.03], [8.68, 11.46, 13.13], [8.37, 2.09, 14.01], [6.35, 5.08, 13.77], [8.97, 3.57, 17.3], [11.3, 1.24, 17.23], [6.31, 0.36, 15.78], [9.41, 1.81, 15.95], [8.16, 0.4, 17.3], [5.88, 2.69, 17.62], [9.25, 9.37, 6.82], [10.91, 6.49, 6.82], [5.65, 8.71, 7.61], [8.74, 5.83, 7.61], [8.04, 8.13, 7.88], [6.36, 11.01, 7.89], [9.24, 10.92, 9.79], [10.92, 8.03, 9.79], [5.79, 5.76, 10.29], [8.61, 8.64, 10.29], [8.05, 6.35, 10.92], [6.35, 9.23, 10.92], [9.31, 9.22, 13.13], [10.87, 6.32, 12.85], [5.82, 8.65, 13.12], [8.59, 5.71, 13.08], [7.94, 7.87, 13.92], [6.46, 10.9, 13.81], [10.49, 9.6, 17.3], [9.81, 6.59, 17.29], [5.23, 4.81, 15.72], [8.03, 7.26, 16.04], [6.71, 5.77, 17.3], [7.41, 8.93, 17.4], [9.53, 1.72, 29.02], [10.85, 3.03, 26.61], [9.53, 1.71, 24.06], [10.81, 3.04, 21.51], [9.51, 1.73, 18.96], [10.3, 4.79, 29.02], [0.1, 6.1, 26.61], [10.3, 4.78, 24.06], [0.11, 6.12, 21.49], [10.31, 4.8, 19.02], [11.07, 7.86, 29.02], [0.87, 9.18, 26.61], [11.07, 7.86, 24.06], [0.88, 9.2, 21.47], [11.07, 7.87, 19.02], [6.46, 0.95, 29.02], [7.78, 2.26, 26.61], [6.46, 0.94, 24.06], [7.8, 2.26, 21.51], [6.46, 0.9, 19.13], [7.23, 4.02, 29.02], [8.55, 5.33, 26.61], [7.23, 4.02, 24.06], [8.57, 5.37, 21.5], [7.26, 4.04, 19.06], [8.0, 7.1, 29.02], [9.32, 8.41, 26.61], [8.0, 7.09, 24.06], [9.32, 8.42, 21.49], [8.01, 7.1, 19.0], [8.76, 10.17, 29.02], [10.08, 11.48, 26.61], [8.77, 10.16, 24.06], [10.09, 11.5, 21.45], [8.77, 10.17, 19.01], [3.39, 0.18, 29.02], [4.71, 1.49, 26.61], [3.39, 0.18, 24.06], [4.7, 1.47, 21.57], [3.37, 0.14, 19.11], [4.16, 3.25, 29.02], [5.48, 4.57, 26.61], [4.16, 3.25, 24.06], [5.49, 4.58, 21.54], [4.12, 3.24, 19.18], [4.92, 6.33, 29.02], [6.24, 7.64, 26.61], [4.93, 6.32, 24.06], [6.26, 7.62, 21.52], [4.94, 6.3, 19.03], [5.69, 9.4, 29.02], [7.01, 10.71, 26.61], [5.69, 9.39, 24.06], [7.03, 10.68, 21.53], [5.68, 9.36, 19.08], [1.08, 2.49, 29.02], [2.4, 3.8, 26.61], [1.09, 2.48, 24.06], [2.36, 3.81, 21.55], [1.03, 2.45, 19.1], [1.85, 5.56, 29.02], [3.17, 6.87, 26.61], [1.85, 5.55, 24.06], [3.19, 6.86, 21.49], [1.88, 5.54, 19.03], [2.62, 8.63, 29.02], [3.94, 9.94, 26.61], [2.62, 8.63, 24.06], [3.95, 9.91, 21.53], [2.62, 8.6, 19.01], [0.31, 10.94, 29.02], [1.63, 0.73, 26.61], [0.32, 10.93, 24.06], [1.62, 0.72, 21.52], [0.29, 10.92, 18.95]], "relaxed_positions_A": [[3.49, 3.61, 6.82], [5.15, 0.73, 6.82], [11.41, 2.95, 7.61], [2.98, 0.07, 7.61], [2.28, 2.37, 7.88], [0.6, 5.25, 7.89], [3.48, 5.16, 9.79], [5.16, 2.27, 9.79], [0.02, 11.52, 10.29], [2.85, 2.88, 10.29], [2.29, 0.59, 10.92], [0.59, 3.47, 10.92], [3.3, 3.55, 12.6], [5.21, 0.57, 12.66], [11.51, 2.93, 13.13], [2.86, 11.51, 13.1], [2.12, 2.22, 13.69], [0.29, 5.06, 14.16], [3.65, 4.95, 17.37], [5.39, 2.49, 15.24], [0.31, 10.94, 15.99], [3.28, 2.07, 15.46], [2.85, 1.94, 17.55], [0.63, 4.22, 17.43], [3.49, 9.37, 6.82], [5.15, 6.49, 6.82], [11.41, 8.71, 7.61], [2.98, 5.83, 7.61], [2.28, 8.13, 7.88], [0.6, 11.01, 7.89], [3.48, 10.92, 9.79], [5.16, 8.03, 9.79], [0.02, 5.76, 10.29], [2.85, 8.64, 10.29], [2.29, 6.35, 10.92], [0.59, 9.23, 10.92], [3.53, 9.22, 12.85], [5.21, 6.37, 12.66], [0.07, 8.57, 13.17], [2.96, 5.84, 13.07], [2.3, 7.94, 13.95], [0.67, 10.79, 13.85], [5.12, 11.14, 17.46], [4.46, 8.07, 17.34], [10.54, 4.86, 15.97], [2.63, 8.51, 16.04], [1.3, 7.28, 17.37], [2.16, 10.43, 17.29], [9.25, 3.61, 6.82], [10.91, 0.73, 6.82], [5.65, 2.95, 7.61], [8.74, 0.07, 7.61], [8.04, 2.37, 7.88], [6.36, 5.25, 7.89], [9.24, 5.16, 9.79], [10.92, 2.27, 9.79], [5.79, 11.52, 10.29], [8.61, 2.88, 10.29], [8.05, 0.59, 10.92], [6.35, 3.47, 10.92], [9.29, 3.42, 12.73], [10.95, 0.49, 12.74], [5.62, 2.89, 13.01], [8.68, 11.47, 13.16], [8.39, 2.1, 14.03], [6.35, 5.07, 13.77], [8.98, 3.58, 17.29], [11.33, 1.27, 17.24], [6.38, 0.46, 15.81], [9.47, 1.81, 15.94], [8.19, 0.4, 17.3], [5.89, 2.72, 17.61], [9.25, 9.37, 6.82], [10.91, 6.49, 6.82], [5.65, 8.71, 7.61], [8.74, 5.83, 7.61], [8.04, 8.13, 7.88], [6.36, 11.01, 7.89], [9.24, 10.92, 9.79], [10.92, 8.03, 9.79], [5.79, 5.76, 10.29], [8.61, 8.64, 10.29], [8.05, 6.35, 10.92], [6.35, 9.23, 10.92], [9.3, 9.22, 13.19], [10.88, 6.32, 12.81], [5.81, 8.66, 13.12], [8.59, 5.71, 13.11], [7.92, 7.85, 13.93], [6.45, 10.92, 13.84], [10.51, 9.62, 17.31], [9.83, 6.61, 17.3], [5.2, 4.84, 15.69], [8.06, 7.27, 16.03], [6.72, 5.77, 17.29], [7.44, 8.94, 17.4], [9.55, 1.74, 29.02], [10.87, 3.05, 26.61], [9.55, 1.73, 24.05], [10.83, 3.06, 21.54], [9.52, 1.74, 18.97], [10.32, 4.81, 29.02], [0.11, 6.12, 26.61], [10.32, 4.8, 24.05], [0.12, 6.13, 21.53], [10.33, 4.81, 19.02], [11.08, 7.88, 29.02], [0.88, 9.2, 26.61], [11.09, 7.88, 24.05], [0.88, 9.21, 21.51], [11.09, 7.89, 19.04], [6.48, 0.97, 29.02], [7.8, 2.28, 26.61], [6.48, 0.96, 24.05], [7.81, 2.28, 21.54], [6.48, 0.92, 19.12], [7.24, 4.04, 29.02], [8.56, 5.35, 26.61], [7.25, 4.04, 24.05], [8.57, 5.37, 21.55], [7.27, 4.06, 19.06], [8.01, 7.12, 29.02], [9.33, 8.43, 26.61], [8.02, 7.11, 24.05], [9.33, 8.43, 21.53], [8.01, 7.12, 19.01], [8.78, 10.19, 29.02], [10.1, 11.5, 26.61], [8.78, 10.18, 24.05], [10.11, 11.52, 21.5], [8.79, 10.19, 19.03], [3.4, 0.2, 29.02], [4.72, 1.51, 26.61], [3.41, 0.2, 24.05], [4.72, 1.48, 21.59], [3.39, 0.16, 19.12], [4.17, 3.27, 29.02], [5.49, 4.59, 26.61], [4.17, 3.27, 24.05], [5.5, 4.59, 21.56], [4.14, 3.26, 19.19], [4.94, 6.35, 29.02], [6.26, 7.66, 26.61], [4.94, 6.34, 24.05], [6.28, 7.64, 21.54], [4.94, 6.32, 19.02], [5.71, 9.42, 29.02], [7.03, 10.73, 26.61], [5.71, 9.41, 24.05], [7.04, 10.71, 21.57], [5.69, 9.38, 19.08], [1.1, 2.51, 29.02], [2.42, 3.82, 26.61], [1.1, 2.5, 24.05], [2.38, 3.83, 21.58], [1.04, 2.48, 19.11], [1.87, 5.58, 29.02], [3.19, 6.89, 26.61], [1.87, 5.57, 24.05], [3.19, 6.89, 21.53], [1.88, 5.56, 19.05], [2.64, 8.65, 29.02], [3.96, 9.96, 26.61], [2.64, 8.65, 24.05], [3.96, 9.94, 21.57], [2.63, 8.61, 19.01], [0.33, 10.96, 29.02], [1.65, 0.75, 26.61], [0.33, 10.95, 24.05], [1.63, 0.74, 21.56], [0.31, 10.94, 18.95]], "largest_force_eV_per_A": 0.038}, "notes_on_the_results": {"warnings": ["The joined cell has rearranged, moving an atom of S in CuS₂ by 2.6 Å, and another search could end elsewhere.", "The crystals have begun to react or mix, and the values include that. These atoms have lost at least half of their shortest bonds to their own crystal, and are bonded to the other: 14 S of CuS₂ (from S to Hf)."]}, "run_times": ["structure search with the learned potential PET-MAD and D3 (171 atoms): 644 s on 16 vCPUs (AMD EPYC).", "r²SCAN+rVV10 relaxation of a slab in our DFT code, 3 runs (75 to 171 atoms): 42 to 655 s each on 16 vCPUs (AMD EPYC, Intel Xeon).", "r²SCAN+rVV10 single point of a slab in our DFT code (171 atoms): 849 s on 60 vCPUs (Intel Xeon).", "r²SCAN+rVV10 single point of a slab in our DFT code, 2 runs (75 to 96 atoms): 65 to 298 s each on 16 vCPUs (AMD EPYC, Intel Xeon)."]}